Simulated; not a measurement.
{"formula": "CsTlVCl6", "space_group": "C2", "property": "relaxed structure and formation energy", "method": {"name": "r²SCAN+U+rVV10 (U = 1 eV on V)", "program": "our DFT code", "known_error": "On oxides and halides with a U in our tests, it missed measured formation enthalpies by 0.03 eV per atom and volumes by 2% on average. Its competing phases and elements may have used any of our builds. Put on one zero, their energies agreed within 0.13 meV per atom in nine of ten, but about one magnetic run in fifty ended in another state."}, "notes": ["A learned potential took the relaxation's first steps, and DFT finished it. No distortion of lower symmetry was looked for, except any that an order of spins or orbitals brings, so the crystal may be unstable against one.", "The values with spin–orbit coupling rest on a further run, with no atom moved and the spins started along c. All the others leave it out. In our tests on six compounds, our DFT code and VASP differed by 0.01 eV per atom on average in the coupling's effect on the formation energy.", "The hull is built from a list of measured and predicted phases of these elements, in the same method. Most of those were relaxed by a learned potential and then loosely by DFT, which in a few left the potential's cell as it was.", "The energies of the metals with a U, and of O₂, F₂ and Cl₂, each have a shift that is fitted to measured formation enthalpies.", "A label such as Cl1 counts that element's sites, in the structure's order.", "The formation energy is relative to bcc Cs, hcp Tl, V's fitted energy and Cl₂'s fitted energy.", "Our list of phases has no other structure of this formula, so none was compared.", "In our tests on five chlorides and bromides, the gap in r²SCAN with a U was up to 1.5 eV too narrow.", "r²SCAN+U+rVV10 can choose the wrong magnetic order, or give one to a crystal that really has none.", "A U can give moments to a compound with one d electron that really has none, as it does the metal SrVO₃, and VO₂, whose ions really pair.", "With a U, an order of the d orbitals can distort a crystal far more than it really does."], "caution": "Some of these results are doubtful; see the notes after them.", "values": {"formation_energy_eV_per_atom": -1.444, "energy_above_hull_meV_per_atom": 114, "band_gap_eV": 0.88, "gap_is_direct": true, "least_direct_gap_eV": 0.88, "density_g_per_cm3": 3.5, "volume_Å3_per_atom": 31.72, "magnetic_order": "ferromagnetic", "kind_of_order_is_decided_in_this_method": false, "net_moment_μB_per_formula_unit": 1.0, "formation_energy_with_spin_orbit_eV_per_atom": -1.425, "band_gap_with_spin_orbit_eV": 0.87, "dimensions_of_bonding": 3, "is_polar": true, "nearest_neighbours_Å": {"V–Cl": 2.3, "Tl–Cl": 3.04, "Cs–Cl": 3.34}, "neighbours": {"Cs": "8 Cl (6 at 3.34 to 3.65 and 2 at 4.09 Å) [2 more Cl at 4.68 Å]", "Tl": "6 Cl (2 at 3.04, 2 at 3.08 and 2 at 3.12 Å)", "V": "6 Cl (2 at 2.30, 2 at 2.31 and 2 at 2.35 Å) [VCl₆ octahedron]", "Cl1": "1 V at 2.31 Å, 1 Tl at 3.04 Å and 1 Cs at 3.39 Å", "Cl2": "1 V at 2.30 Å, 1 Tl at 3.08 Å and 1 Cs at 3.34 Å", "Cl3": "1 V at 2.35 Å, 1 Tl at 3.12 Å (V–Cl–Tl 97°) and 2 Cs at 3.65 and 4.09 Å"}, "lowest_mixture_of_other_formulas": [{"formula": "Tl2VCl6", "space_group": "I4/mmm", "share_of_atoms": 0.333, "formation_energy_eV_per_atom": -1.279, "structure_is_from": "Alexandria"}, {"formula": "Cs3Tl2Cl9", "space_group": "R-3c", "share_of_atoms": 0.259, "formation_energy_eV_per_atom": -1.575, "structure_is_from": "the Materials Project"}, {"formula": "Cs3V2Cl9", "space_group": "P6_3/mmc", "share_of_atoms": 0.259, "formation_energy_eV_per_atom": -1.935, "structure_is_from": "the Materials Project"}, {"formula": "VCl3", "space_group": "P-1", "share_of_atoms": 0.148, "formation_energy_eV_per_atom": -1.498, "structure_is_from": "the Materials Project"}], "energy_above_that_mixture_meV_per_atom": 114}, "structure": {"cell": {"a": 8.026, "b": 10.474, "c": 6.823, "beta": 95.42}, "sites": [["Cs", "2a", 0, 0, 0], ["Tl", "2b", 0, 0.7393, 0.5], ["V", "2b", 0, 0.3367, 0.5], ["Cl", "4c", 0.1565, 0.4943, 0.6692], ["Cl", "4c", 0.1655, 0.1869, 0.6712], ["Cl", "4c", 0.1799, 0.3338, 0.2471]], "relaxed_in": "r²SCAN+U+rVV10 (U = 1 eV on V)", "before_relaxation": {"source": "a calculated one from the Alexandria database", "space_group": "P312", "cell": {"a": 7.393, "c": 7.023}, "sites": [["Cs", "1a", 0, 0, 0], ["Tl", "1d", "1/3", "2/3", 0.5], ["V", "1f", "2/3", "1/3", 0.5], ["Cl", "6l", 0.4095, 0.0755, 0.6928]]}}, "notes_on_the_results": {"notes": ["Another state ties with parallel spins, which are shown by convention.", "The crystal's relaxation moved far from the starting structure.", "The crystal's relaxation began in space group P312 with 9 atoms in the primitive cell, and didn't keep that symmetry.", "Through its 6 Cl, Tl shares edges with 3 V. Through its 6 Cl, V shares edges with 3 Tl. That count leaves out Cs.", "The magnetic order is undecided, since the lowest states are too close to rank with confidence.", "Occupations of the d shells' natural orbitals, out of 1 for each spin, with U = 1 eV on V: V, majority 0.99, 0.41, 0.38, 0.26, 0.21 and minority 0.34, 0.32, 0.16, 0.15, 0.11.", "The electrons with a U may settle in several states, and this is the lowest that a search found in this cell. The orbitals with a U have less symmetry than the starting structure, and the atoms were free to follow.", "The band gap is direct, at the zone-boundary point k = (0.5, 0.5, 0). Both edges of the gap belong to the majority spin. The conduction bands are as low at a point near k = (0.43, 0.05, −0.08), to within 0.01 eV. Here k is in the reciprocal axes of the conventional cell."]}, "run_times": {"relaxation_and_ground_state": ["The learned potential PET-OMat, first guess at the structure, which DFT may not use (9 atoms): 9 s on 4 vCPUs (Intel Xeon).", "Our DFT code, r²SCAN+U+rVV10 single point, 3 runs (9 atoms, spin-polarised): from 40 s (96 k-points, light settings) to 45 s (4×4×4 k-mesh) on 4 vCPUs (Intel Xeon), summing to 2.1 min.", "Our DFT code, r²SCAN+U+rVV10 search for the lowest filling of the orbitals, 3 runs (9 atoms, 12 k-points, spin-polarised, light settings): 24 s to 3.3 min each on 4 vCPUs, summing to 6.5 min.", "Our DFT code, r²SCAN+U+rVV10 single point, 10 runs (9 atoms): from 12 s (24 k-points, spin-polarised, light settings) to 42 s (4×4×4 k-mesh, spin-polarised) on 4 vCPUs, summing to 4.2 min.", "Our DFT code, r²SCAN+U+rVV10 single point, 15 runs (spin-polarised): from 5 s (9 atoms, 96 k-points, light settings) to 30 s (18 atoms, 48 k-points, light settings) on 16 vCPUs, summing to 3.6 min.", "Our DFT code, r²SCAN+U+rVV10 relaxation, 7 runs (spin-polarised): from 14 s (9 atoms, 75 k-points, 2 steps) to 64 s (9 atoms, 80 k-points, 15 steps) on 16 vCPUs, summing to 3.2 min.", "Our DFT code, r²SCAN+U+rVV10 single point with band energies, 3 runs (9 atoms, spin-polarised): from 10 s (45 k-points, bands at 20 k-points) to 42 s (144 k-points, bands at 147 k-points) on 16 vCPUs (Intel Xeon), summing to 70 s.", "Our DFT code, r²SCAN+U+rVV10+SOC single point with band energies (9 atoms, 45 k-points, bands at 20 k-points): 18 s on 16 vCPUs (Intel Xeon).", "Together these used 3.1 vCPU-hours."]}}